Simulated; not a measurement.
{"formula": "Sc2Ni3Cu", "space_group": "P6_3/mmc", "property": "Bader charges", "method": {"name": "r²SCAN, with Bader's analysis of the density", "program": "our DFT code", "known_error": "In our tests on over 100 crystals, our DFT code's and VASP's mean charges of an element differed by 0.01 e in the median, and by about 0.3 e at most, in perchlorates, where our DFT code's match a calculation with all the electrons."}, "notes": ["A Bader charge is not an oxidation state: in a salt it's usually smaller, and in an alloy it also counts how the atoms share the space.", "Our own script averages the atoms' charges, and gives any maximum of the density on a bond between two like atoms of a non-metal or metalloid to those atoms.", "Electrons between the atoms, as in an electride, count as an atom's unless the density has a maximum there."], "structure": {"cell": {"a": 4.931, "c": 7.807}, "sites": [["Sc", "4f", "1/3", "2/3", 0.0611], ["Ni", "6h", 0.8315, 0.663, 0.25], ["Cu", "2a", 0, 0, 0]], "relaxed_in": "r²SCAN", "starting_structure": "a calculated one from the Alexandria database"}, "values": {"mean_charges_e": {"Sc": 1.5, "Ni": -0.8, "Cu": -0.6}, "mean_basin_volumes_Å3": {"Sc": 10.9, "Ni": 15.3, "Cu": 14.5}}, "ground_state": {"method": "r²SCAN", "program": "our DFT code", "energy_above_hull_meV_per_atom": 0, "magnetic_order": "none"}, "run_times": {"this_property": ["Our DFT code, r²SCAN single point with Bader charges (12 atoms, 700 k-points): 44 s on 4 vCPUs (AMD EPYC)."]}}